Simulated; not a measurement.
{"formula": "BaAl2O4", "space_group": "P6_322", "property": "Seebeck coefficient against doping and temperature", "of": {"carriers": "holes"}, "method": {"name": "Boltzmann equation at a constant relaxation time, on r²SCAN's bands with spin–orbit coupling", "program": "The DFT code and BoltzTraP2 26.3.1", "known_error": "In our only tests with gaps over 1 eV in r²SCAN, on three oxides and TiCoSb, whose gaps reach 2.2 eV, it fell short of all 14 measured coefficients, typically by a third. Our checks add no k-points between the lines that a note describes, so a value can occasionally be off by several times what they show, above all where many bands cross near an edge, as in a supercell."}, "notes": ["Each mass is that of one parabolic band with as many holes and the same conductivity or Seebeck coefficient.", "The values without an axis are for grains of all orientations side by side.", "While one sign of carrier conducts, the coefficient depends on how the relaxation time changes with energy, and not on its length. The second set of values has scattering in proportion to the density of states, which in doped crystals missed measurements by more, nearly always falling short, and sometimes had the wrong sign.", "Doping only moves the Fermi level in the static crystal's bands, which is crude at 10²¹ per cm³. Phonon drag and polarons are left out, and whether the crystal can be so doped or so heated isn't calculated.", "The remaining notes are on the crystal's structure and ground state.", "The gap in r²SCAN is typically 20 to 30% too narrow, by our tests."], "caution": "Some of these results are doubtful; see the notes after them.", "values": {"net_doping_per_cm3": [1e+18, 1e+19, 1e+20, 1e+21], "seebeck_coefficient_microvolt_per_K": {"300 K": [786, 588, 390, 193], "600 K": [830, 632, 433, 233], "900 K": [849, 650, 452, 251]}, "seebeck_coefficient_with_scattering_by_density_of_states_microvolt_per_K": {"300 K": [782, 583, 386, 203], "600 K": [852, 654, 456, 258], "900 K": [866, 668, 469, 268]}, "seebeck_coefficient_by_axis_microvolt_per_K": {"a": {"300 K": [779, 581, 382, 186], "600 K": [824, 625, 426, 226], "900 K": [845, 646, 448, 247]}, "c": {"300 K": [787, 589, 391, 194], "600 K": [831, 633, 434, 234], "900 K": [849, 651, 452, 252]}}, "conductivity_over_relaxation_time_1e18_per_ohm_m_s": {"300 K": [0.0069, 0.069, 0.69, 6.5], "600 K": [0.0057, 0.057, 0.57, 5.5], "900 K": [0.0049, 0.049, 0.49, 4.8]}, "conductivity_over_relaxation_time_by_axis_1e18_per_ohm_m_s": {"a": {"300 K": [0.0015, 0.015, 0.15, 1.4], "600 K": [0.0012, 0.012, 0.11, 1.1], "900 K": [0.00097, 0.0097, 0.097, 0.93]}, "c": {"300 K": [0.018, 0.18, 1.8, 17], "600 K": [0.015, 0.15, 1.5, 14], "900 K": [0.013, 0.13, 1.3, 12]}}, "fermi_level_below_the_valence_band_top_eV": {"300 K": [-0.18, -0.12, -0.06, 0.01], "600 K": [-0.41, -0.29, -0.17, -0.04], "900 K": [-0.64, -0.46, -0.28, -0.1]}, "conductivity_mass_in_electron_masses": {"300 K": [4.1, 4.1, 4.1, 4.3], "600 K": [4.9, 4.9, 5.0, 5.1], "900 K": [5.7, 5.7, 5.7, 5.9]}, "seebeck_mass_in_electron_masses": {"300 K": [9.6, 9.6, 9.6, 9.1], "600 K": [6.8, 6.8, 6.7, 6.3], "900 K": [5.2, 5.2, 5.2, 4.9]}, "highest_power_factor_over_relaxation_time_1e10_W_per_m_K2_s": {"300 K": 24, "600 K": 30, "900 K": 30}, "doping_at_that_power_factor_per_cm3": {"300 K": 1e+21, "600 K": 1e+21, "900 K": 1e+21}, "seebeck_coefficient_at_that_power_factor_microvolt_per_K": {"300 K": 193, "600 K": 233, "900 K": 251}, "gap_of_these_bands_eV": 4.54}, "structure": {"cell": {"a": 5.203, "c": 8.894}, "sites": [["Ba", "2b", 0, 0, 0.25], ["Al", "4f", "1/3", "2/3", 0.0541], ["O", "2c", "1/3", "2/3", 0.25], ["O", "6g", 0.6463, 0, 0]], "relaxed_in": "r²SCAN", "starting_structure": "a calculated one from the Materials Project"}, "ground_state": {"method": "r²SCAN", "program": "dft", "energy_above_hull_meV_per_atom": 0, "magnetic_order": "none"}, "notes_on_the_results": {"notes": ["The bands have a gap of 4.54 eV, against a gap of 4.54 eV without spin–orbit coupling.", "Within 0.3 eV of their top, the valence bands have maxima at K (one valley), at a point near k = (0.01, 0, 0.4) (2 valleys, 0.01 eV lower), at A (one valley, 0.05 eV lower) and at Γ (one valley, 0.19 eV lower). Here k is in the reciprocal axes of the conventional cell. Valleys with a barrier of under 15 meV between them count as one. Where two bands cross, the interpolation can make the crossing look like a valley.", "The sums count the calculated bands' states within 1.2 eV of the band edges, with BoltzTraP2's limit on the Fermi function's argument (fd._FD_XMAX) set to 60. For the second set, our script finds the mean squared velocity at each energy in bins of 0.005 meV, on up to eight randomly shifted k-meshes.", "BoltzTraP2 interpolated the bands from 231 k-points that symmetry leaves distinct, and misses further points near the edges by about 1 meV. The crystal's lattice planes lie up to 8.9 Å apart, so each k-point near a band edge was put on a line of 20 across the zone, at right angles to those planes. As a check, the sums were repeated with lines of half as many, and with a Fourier series that is smoother from one line to the next, each time with other random shifts. That changes the given tables of Seebeck coefficients and conductivities by 4% or less, with a coefficient's size taken as at least 86 μV/K and at most 500.", "The highest power factor is sought among the dopings of 10¹⁷ to 10²¹ per cm³ that give the coefficient the carriers' own sign, and leave the Fermi level within 0.5 eV of the gap. At 300, 600 and 900 K it is still rising at one of those limits."]}, "run_times": {"this_property": ["r²SCAN+SOC single point with band energies, 4 runs (14 atoms, 75 k-points): from 13 s (bands at 24 k-points) to 2.3 min (bands at 175 k-points) on 16 vCPUs, summing to 3.5 min.", "BoltzTraP2, band interpolation and Boltzmann transport, 3 runs (14 atoms, 24 bands): from 28 s to 35 s (both of those: 231 irreducible k-points) on 4 vCPUs (AMD EPYC), summing to 95 s.", "BoltzTraP2, band interpolation and search for valleys (14 atoms, 24 bands, 62 irreducible k-points): 3 s on 4 vCPUs (Intel Xeon).", "Together these used 63 vCPU-minutes."]}}